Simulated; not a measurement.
{"series": "ScCp2* → Sc(Cp)* + (Cp)* (Cp is cyclopentadienyl, C5H5), on the clean faces of conductors", "what_changes": "the face", "about": "These values are gathered from the members' own records, and the series may have further members that aren't given here. A pair of members is compared in the methods that have both. The methods disagree on it if two put it in opposite orders, each by more than any stated margin, and it's otherwise too close to tell if one is within that margin. Signs are counted likewise. A percentage is null where the mean size is within the margin. Agreement between methods doesn't show that they're right.", "quantities": [{"quantity": "the reaction's energy, in eV", "methods_and_checks": ["Plane-wave PAW DFT. rev-vdW-DF2 made the structures and vibrations, from starts that learned potentials proposed, and r²SCAN+rVV10, optB88-vdW and RPBE are single points on those structures. optB88-vdW is close kin to rev-vdW-DF2, so their agreement shows little, and RPBE has no dispersion, so it binds large fragments too weakly. A star marks what is adsorbed. Each fragment is alone in its cell on a clean face, where a film that grows is crowded and rough. Energies are electronic, with no zero-point energy unless they say so. Against 9 binding energies of H, O and small molecules on Ru, Rh and Ir, derived from measurements, the mean absolute error was 0.33 eV (29% of the mean size) in rev-vdW-DF2, 0.49 (43%) in r²SCAN+rVV10, 0.33 (29%) in optB88-vdW and 0.29 (25%) in RPBE. In rev-vdW-DF2, all of them were too strong. RPBE's error is mostly that of NH₃ and two alkanes, which it binds too weakly or not at all. In rev-vdW-DF2, 7 differences between them of over 0.2 eV (0.61 on average) were 25% off, and 100% had the right sign. So rev-vdW-DF2 missed our pass mark (0.2 eV and 25%, with differences under 50% off and 85% right in sign). Trends between faces are barely tested. No measured case had a halogen, a precursor or a large ligand, or was on Mo or a compound. In all 26 whole reactions that were checked against tabulated enthalpies (of metal halides, carbonyls and RuO₄), all four methods put the way from the gaseous precursor to the film too far uphill, by a mean 1.6 to 1.9 eV a molecule (47% to 57% of the mean size). Their spread doesn't show this error, and how it's shared among the steps is unknown."], "members": [{"member": "Al₃Sc(111)", "rev-vdW-DF2": -0.07, "r²SCAN+rVV10": -0.07, "optB88-vdW": -0.05, "RPBE": -0.24}, {"member": "ScSi(010)", "rev-vdW-DF2": 0.86, "r²SCAN+rVV10": 0.82, "optB88-vdW": 0.82, "RPBE": 0.6}], "agreement": {"margin": 0.05, "all methods but RPBE": {"on_each_member's_sign": {"agree": 1, "disagree": 0, "too_close_to_tell": 1}, "on_each_pair's_order": {"agree": 1, "disagree": 0}}, "all methods": {"on_each_member's_sign": {"agree": 1, "disagree": 0, "too_close_to_tell": 1}, "on_each_pair's_order": {"agree": 1, "disagree": 0}}, "r²SCAN+rVV10 against rev-vdW-DF2": {"on_each_member's_sign": {"agree": 2, "disagree": 0}, "on_each_pair's_order": {"agree": 1, "disagree": 0}, "mean_difference": -0.02, "mean_absolute_difference_as_percent_of_the_mean_size": 4.3, "mean_absolute_difference_in_changes_between_members_as_percent_of_their_mean_size": 4.3}, "optB88-vdW against rev-vdW-DF2": {"on_each_member's_sign": {"agree": 1, "disagree": 0, "too_close_to_tell": 1}, "on_each_pair's_order": {"agree": 1, "disagree": 0}, "mean_difference": -0.01, "mean_absolute_difference_as_percent_of_the_mean_size": 6.5, "mean_absolute_difference_in_changes_between_members_as_percent_of_their_mean_size": 6.5}, "RPBE against rev-vdW-DF2": {"on_each_member's_sign": {"agree": 2, "disagree": 0}, "on_each_pair's_order": {"agree": 1, "disagree": 0}, "mean_difference": -0.215, "mean_absolute_difference_as_percent_of_the_mean_size": 46.2, "mean_absolute_difference_in_changes_between_members_as_percent_of_their_mean_size": 9.7}}}, {"quantity": "the barrier, as the rise from the reactants to the highest of them, the top and the products, in eV", "methods_and_checks": ["Plane-wave PAW DFT. rev-vdW-DF2 made the structures and vibrations, from starts that learned potentials proposed, and r²SCAN+rVV10, optB88-vdW and RPBE are single points on those structures. optB88-vdW is close kin to rev-vdW-DF2, so their agreement shows little, and RPBE has no dispersion, so it binds large fragments too weakly. A star marks what is adsorbed. Each fragment is alone in its cell on a clean face, where a film that grows is crowded and rough. Energies are electronic, with no zero-point energy unless they say so. Against 15 barriers of small molecules on Ru, Rh, Ir and NiAl, derived from measurements (three are those of functionals that match molecular beams, one of them RPBE), the mean absolute error was 0.41 eV (46% of the mean size) in rev-vdW-DF2, 0.50 (55%) in r²SCAN+rVV10, 0.35 (39%) in optB88-vdW and 0.16 (18%) in RPBE. On average rev-vdW-DF2 put the 7 from the gas 0.56 eV (77%) too low, the 5 splittings on the surface 0.29 eV (31%) too low and the 3 recombinations 0.28 eV (22%) too high. In rev-vdW-DF2, 29 differences between them of over 0.2 eV (0.87 on average) were 58% off, and 86% had the right sign. So rev-vdW-DF2 missed our pass mark (0.2 eV and 25%, with differences under 50% off and 85% right in sign). RPBE met it. Trends between faces are barely tested. No measured case had a halogen, a precursor or a large ligand, or was on Mo or a silicide. In all 26 whole reactions that were checked against tabulated enthalpies (of metal halides, carbonyls and RuO₄), all four methods put the way from the gaseous precursor to the film too far uphill, by a mean 1.6 to 1.9 eV a molecule (47% to 57% of the mean size). Their spread doesn't show this error, and how it's shared among the steps is unknown."], "members": [{"member": "Al₃Sc(111)", "rev-vdW-DF2": 0.57, "r²SCAN+rVV10": 0.66, "optB88-vdW": 0.58, "RPBE": 0.45}, {"member": "ScSi(010)", "rev-vdW-DF2": 1.25, "r²SCAN+rVV10": 1.26, "optB88-vdW": 1.18, "RPBE": 1.05}], "agreement": {"margin": 0.05, "all methods but RPBE": {"on_each_member's_sign": {"agree": 2, "disagree": 0}, "on_each_pair's_order": {"agree": 1, "disagree": 0}}, "all methods": {"on_each_member's_sign": {"agree": 2, "disagree": 0}, "on_each_pair's_order": {"agree": 1, "disagree": 0}}, "r²SCAN+rVV10 against rev-vdW-DF2": {"on_each_member's_sign": {"agree": 2, "disagree": 0}, "on_each_pair's_order": {"agree": 1, "disagree": 0}, "mean_difference": 0.05, "mean_absolute_difference_as_percent_of_the_mean_size": 5.5, "mean_absolute_difference_in_changes_between_members_as_percent_of_their_mean_size": 11.8}, "optB88-vdW against rev-vdW-DF2": {"on_each_member's_sign": {"agree": 2, "disagree": 0}, "on_each_pair's_order": {"agree": 1, "disagree": 0}, "mean_difference": -0.03, "mean_absolute_difference_as_percent_of_the_mean_size": 4.4, "mean_absolute_difference_in_changes_between_members_as_percent_of_their_mean_size": 11.8}, "RPBE against rev-vdW-DF2": {"on_each_member's_sign": {"agree": 2, "disagree": 0}, "on_each_pair's_order": {"agree": 1, "disagree": 0}, "mean_difference": -0.16, "mean_absolute_difference_as_percent_of_the_mean_size": 17.6, "mean_absolute_difference_in_changes_between_members_as_percent_of_their_mean_size": 11.8}}}]}